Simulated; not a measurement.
{"formula": "CaAu2F8", "space_group": "Pnnm", "property": "band gap", "method": {"name": "HSE06, without phonons or spin–orbit coupling, but for the values that name the coupling", "program": "dft", "known_error": "In our one test on a compound with trivalent Cu, Ag or Au, the mixed-valent AgO, HSE06's gap was a few tenths of an eV narrower than the measured one, though it often overstates other metals' gaps between d levels."}, "notes": ["If this gap lies between the filled and the empty d levels of Au, excitations within that shell can absorb light far below it.", "HSE06's band edges were sought on its k-mesh, at points where the ground state's bands lie at or near their edges, and where its own levels pointed to a narrower gap. So a place that symmetry doesn't fix is usually taken from those bands, and is only rough.", "The change that spin–orbit coupling makes to the gap is from HSE06 made self-consistent with it.", "Coordinates of k are in the reciprocal axes of the conventional cell."], "caution": "The crystal's structure or ground state is in some doubt; see the notes after the results.", "values": {"band_gap_eV": 4.73, "gap_type": "indirect, but nearly direct", "valence_top_at": "near k = (0.42, 0.5, 0.5)", "conduction_bottom_at": "near k = (0, 0, 0.43)", "least_direct_gap_eV": 4.74, "least_direct_gap_at": "near k = (0.03, 0, 0.42)", "band_gap_with_spin_orbit_eV": 4.55, "gap_type_with_spin_orbit": "indirect", "least_direct_gap_with_spin_orbit_eV": 4.58}, "structure": {"cell": {"a": 5.538, "b": 10.962, "c": 5.667}, "sites": [["Ca", "2a", 0, 0, 0], ["Au", "4g", 0.1868, 0.3073, 0], ["F", "8h", 0.1559, 0.1776, 0.2281], ["F", "8h", 0.2146, 0.432, 0.2394]], "relaxed_in": "r²SCAN", "starting_structure": "a guess, made by putting other elements into another crystal's structure, and relaxing or resizing it with learned potentials"}, "ground_state": {"method": "r²SCAN", "program": "dft", "energy_above_hull_meV_per_atom": 28, "band_gap_eV": 3.04, "band_gap_with_spin_orbit_eV": 2.84, "magnetic_order": "none"}, "notes_on_the_results": {"notes": ["In hindsight, the test on AgO probably shows no error of HSE06's.", "The remaining notes are on the crystal's structure and ground state.", "The crystal's relaxation began in space group P2_1/c with 22 atoms in the primitive cell, and ended within 0.03 Å of the higher symmetry of space group Pnnm.", "The crystal lies 28 meV per atom above another structure of this formula, one built by analogy with a form of CdAu₂F₈, in space group P4/mcc."]}, "run_times": {"this_property": ["HSE06 single point with band energies, 2 runs (22 atoms): 17 s (12 k-points, bands at 5 k-points) and 29 s (18 k-points, bands at 10 k-points) on 16 vCPUs (AMD EPYC).", "HSE06+SOC single point with band energies (22 atoms, 12 k-points, bands at 5 k-points): 86 s on 32 vCPUs (AMD EPYC).", "Together these used 58 vCPU-minutes."]}}